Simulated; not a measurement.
{"formula": "Si", "crystal": "Si", "space_group": "Fd-3m", "property": "how much a point defect lowers the lattice thermal conductivity", "of": {"defect": "Pb on Si's site", "site": "8a (0.125, 0.125, 0.125)", "charge": 0, "unpaired_electrons": 0, "guest's_distance_from_that_site_in_r²SCAN_Å": 0.0, "masses_amu": {"Pb": 207.2, "Si": 28.1}, "1e20_per_cm3_as_percent_of_the_atoms": 0.2}, "series": ["Defects on Si's site in Si, at a charge of 0, as scatterers of heat", "Pb on Si's site in Si, at each charge, as a scatterer of heat", "Pb on Si's site in different crystals, at a charge of 0, as a scatterer of heat"], "method": {"programs": "VASP 6.6.1 for the forces, phono3py 4.13 for three-phonon scattering and the Boltzmann equation, FourPhonon 1.3 for four-phonon scattering, and our own scripts for the sum over the three lowest branches, isotope scattering (by Tamura's formula), relaxations, force constants and T-matrix", "steps": ["The defect's spin and starting structure were taken from a separate search of ours in VASP, among several structures. By that search's energies in r²SCAN, set against HSE06's band edges, this is its stable charge for Fermi levels from 0 to 1.14 eV above the valence-band top, in a gap of 1.14 eV.", "It was relaxed in r²SCAN in supercells of 64 and 216 sites, and from r²SCAN's structure in HSE06 and in PBEsol in 64, each at that method's own lattice constants. Since one k-point can distort a defect in the small supercell, r²SCAN relaxed it there with 4 symmetric ones, and the force that one alone then leaves was taken out of the other two methods' relaxations. Its distances and stretching constants are given for the large supercell in r²SCAN, and for the small one in the other two.", "In each of those, force constants were calculated for the guest and its first neighbours, and for any far-moved or spin-bearing atoms and their neighbours, by moves of ±0.02 Å, with symmetry used for equivalent atoms. In r²SCAN's small supercell that was done for the nearest 17 atoms, out to about the second neighbours, and every method takes the outer ones' part from there. HSE06 and PBEsol take the change from the small supercell to the large one from r²SCAN. Further out, to about 11 Å, the change in the force constants comes from the defect's strain and the pure crystal's third-order constants.", "Each phonon's rate of scattering is the T-matrix's, which holds to all orders for one defect in an endless crystal (after Mingo and others, 2010). It's averaged over the defect's orientations, multiplied by the concentration, and added to the phonon's other rates. A rate that is given for a frequency is a weighted mean over the phonons within about 12% of it, each scaled to it as the fourth power (or within about 20% and as the square, for the pure crystal's). So near a sharp resonance it can be far from the rate at that very frequency. Mass and bonds interfere, so their separate parts don't add up to the whole. A resonance here is a frequency at which one scattering channel's phase shift rises through an odd multiple of π/2, where that channel scatters as strongly as it can. It may be sharp or very broad, and is counted only if the shift goes on by at least 0.1π before it falls back. The shifts are found with the crystal's spectrum smoothed over about 0.2% of its highest frequency, so a resonance that needs a sharper feature of that spectrum, such as a flat band's edge, isn't counted. In 200 tests on coarser grids of frequencies and wavevectors, 96% gave the same result within 3%. In the others the lowest resonance moved by up to 60%, or was found on only one grid.", "The pure crystal was relaxed in each method, at 0 K and with no thermal expansion. HSE06's was relaxed in r²SCAN with the hybrid's change in the forces and stress added, as found in a supercell of 64 atoms.", "Its harmonic force constants come from moving each atom by ±0.02 Å, in r²SCAN in a supercell of 216 atoms. HSE06's and PBEsol's are those, plus the method's own difference from r²SCAN in 64 atoms. Each supercell has one k-point, away from Γ, and a cutoff of 420 eV.", "Its third- and fourth-order constants were fitted to the forces in small, randomly shaken supercells, in r²SCAN and in PBEsol. HSE06 has no fit of its own. It takes r²SCAN's, with the third order multiplied by 1.02, the ratio of the two methods' cubic forces in one shaken supercell.", "The conductivity is the lattice's alone, with three-phonon, four-phonon and natural isotope scattering, and is a mean over directions unless one is named. Relaxation times were summed over a mesh of 29,791 wavevectors, except in the three lowest branches, which our own script summed over 6,000 distinct ones that crowd towards Γ. There the three- and four-phonon rates are interpolated, with the three-phonon ones near Γ calculated on meshes two and four times as fine. For longer waves than were calculated, both are taken to fall as the square of the frequency. What the full solution of the Boltzmann equation adds to the relaxation times' result was taken from a mesh of 9,261 wavevectors, and the tunnelling between branches was added."], "known_error": "This method missed our pass mark against measurements at 300 K. For 11 impurities that give few free carriers, r²SCAN's added thermal resistivity is typically off by a factor of 1.6, either way, where the mark was 1.5. The worst three are off by 2.5 to 3, and the conductivity itself typically by 22%. Of 21 pairs of their samples that differ clearly, 15 are in the right order. A twelfth impurity gave no result. The change in the force constants is cut off beyond the nearest atoms, in every method alike. Against r²SCAN's own forces for a frozen sound wave, on ten dopants, that put the bonds' part of the scattering off by about 10% in the middle of the acoustic band, and by a typical factor of 1.5 (2.7 at worst) at the lowest frequencies tested, either way. Against published calculations of 12 defects, r²SCAN's added resistivity is within 40% for nine. For three shallow dopants it's about two to four times smaller than theirs, which we haven't explained."}, "results": {"r²SCAN": {"mean_conductivity_at_300_K_W_per_m_K": {"pure": 159, "1e17 per cm³": 157, "1e18 per cm³": 146, "1e19 per cm³": 116, "1e20 per cm³": 56.0, "1e21 per cm³": 14.4}, "defects_per_cm3_that_lower_it_by": {"a tenth": 1.4e+18, "half": 4.3e+19}, "with_1e20_defects_per_cm3": {"fall_at_300_K_percent": 65, "added_thermal_resistivity_at_300_K_m_K_per_kW": 12, "conductivity_at_300_K_with_part_of_the_scattering_W_per_m_K": {"the change of mass alone": 53.9, "the change of the bonds alone": 128}, "other_conductivities_W_per_m_K": {"at 200 K": {"pure": 285, "with_defects": 71.1}, "at 400 K": {"pure": 110, "with_defects": 46.8}, "at 600 K": {"pure": 67.1, "with_defects": 35.1}, "with boundaries that limit free paths to 20 nm, at 300 K": {"pure": 17.9, "with_defects": 13.7}, "with boundaries that limit free paths to 100 nm, at 300 K": {"pure": 46.2, "with_defects": 26.7}, "with boundaries that limit free paths to 1000 nm, at 300 K": {"pure": 95.0, "with_defects": 38.4}}, "below_which_half_of_the_heat_is_carried_by_relaxation_times_at_300_K": {"frequency_THz": {"pure": 3.1}, "free_path_nm": {"pure": 370}}, "mean_scattering_rates_of_phonons_at_300_K_per_ns": {"1 THz": {"by_the_defects": 1.9, "by_their_mass_alone": 1.5, "by_their_bonds_alone": 0.011, "in_the_pure_crystal": 0.95}, "1.5 THz": {"by_the_defects": 31, "by_their_mass_alone": 15, "by_their_bonds_alone": 0.058, "in_the_pure_crystal": 2.5}, "2 THz": {"by_the_defects": 890, "by_their_mass_alone": 200, "by_their_bonds_alone": 0.22, "in_the_pure_crystal": 5.5}, "3 THz": {"by_the_defects": 48, "by_their_mass_alone": 140, "by_their_bonds_alone": 3.6, "in_the_pure_crystal": 14}, "4 THz": {"by_the_defects": 71, "by_their_mass_alone": 75, "by_their_bonds_alone": 60, "in_the_pure_crystal": 41}, "6 THz": {"by_the_defects": 89, "by_their_mass_alone": 75, "by_their_bonds_alone": 37, "in_the_pure_crystal": 53}}}, "lowest_resonance": {"frequency_THz": 2.0}, "the_guest's_neighbours": [{"to": "4 Si", "distance_Å": 2.58, "stretching_constant_eV_per_Å2": 7.4}], "Si's_neighbours_in_the_pure_crystal": [{"to": "4 Si", "distance_Å": 2.36, "stretching_constant_eV_per_Å2": 7.8}], "principal_stiffnesses_against_moving_that_atom_alone_eV_per_Å2": {"Pb": [11.6, 11.6, 11.6], "Si in the pure crystal": [13.8, 13.8, 13.8]}}, "HSE06": {"mean_conductivity_at_300_K_W_per_m_K": {"pure": 167, "1e17 per cm³": 165, "1e18 per cm³": 153, "1e19 per cm³": 120, "1e20 per cm³": 57.9, "1e21 per cm³": 14.9}, "defects_per_cm3_that_lower_it_by": {"a tenth": 1.3e+18, "half": 4.1e+19}, "with_1e20_defects_per_cm3": {"fall_at_300_K_percent": 65, "added_thermal_resistivity_at_300_K_m_K_per_kW": 11, "conductivity_at_300_K_with_part_of_the_scattering_W_per_m_K": {"the change of mass alone": 55.7, "the change of the bonds alone": 135}, "other_conductivities_W_per_m_K": {"at 200 K": {"pure": 302, "with_defects": 73.7}, "at 400 K": {"pure": 116, "with_defects": 48.5}, "at 600 K": {"pure": 70.9, "with_defects": 36.4}, "with boundaries that limit free paths to 20 nm, at 300 K": {"pure": 18.1, "with_defects": 13.9}, "with boundaries that limit free paths to 100 nm, at 300 K": {"pure": 46.6, "with_defects": 27.0}, "with boundaries that limit free paths to 1000 nm, at 300 K": {"pure": 97.0, "with_defects": 39.2}}, "below_which_half_of_the_heat_is_carried_by_relaxation_times_at_300_K": {"frequency_THz": {"pure": 3.0}, "free_path_nm": {"pure": 440}}, "mean_scattering_rates_of_phonons_at_300_K_per_ns": {"1 THz": {"by_the_defects": 1.9, "by_their_mass_alone": 1.5, "by_their_bonds_alone": 0.011, "in_the_pure_crystal": 0.88}, "1.5 THz": {"by_the_defects": 31, "by_their_mass_alone": 14, "by_their_bonds_alone": 0.058, "in_the_pure_crystal": 2.3}, "2 THz": {"by_the_defects": 890, "by_their_mass_alone": 200, "by_their_bonds_alone": 0.22, "in_the_pure_crystal": 5.0}, "3 THz": {"by_the_defects": 46, "by_their_mass_alone": 140, "by_their_bonds_alone": 3.6, "in_the_pure_crystal": 13}, "4 THz": {"by_the_defects": 70, "by_their_mass_alone": 75, "by_their_bonds_alone": 61, "in_the_pure_crystal": 39}, "6 THz": {"by_the_defects": 89, "by_their_mass_alone": 75, "by_their_bonds_alone": 36, "in_the_pure_crystal": 56}}}, "lowest_resonance": {"frequency_THz": 2.0}, "the_guest's_neighbours": [{"to": "4 Si", "distance_Å": 2.56, "stretching_constant_eV_per_Å2": 8.0}], "Si's_neighbours_in_the_pure_crystal": [{"to": "4 Si", "distance_Å": 2.35, "stretching_constant_eV_per_Å2": 8.1}], "principal_stiffnesses_against_moving_that_atom_alone_eV_per_Å2": {"Pb": [12.0, 12.0, 12.0], "Si in the pure crystal": [14.3, 14.3, 14.3]}}, "PBEsol": {"mean_conductivity_at_300_K_W_per_m_K": {"pure": 127, "1e17 per cm³": 125, "1e18 per cm³": 117, "1e19 per cm³": 93.4, "1e20 per cm³": 48.4, "1e21 per cm³": 13.3}, "defects_per_cm3_that_lower_it_by": {"a tenth": 1.4e+18, "half": 4.9e+19}, "with_1e20_defects_per_cm3": {"fall_at_300_K_percent": 62, "added_thermal_resistivity_at_300_K_m_K_per_kW": 13, "conductivity_at_300_K_with_part_of_the_scattering_W_per_m_K": {"the change of mass alone": 46.4, "the change of the bonds alone": 104}, "other_conductivities_W_per_m_K": {"at 200 K": {"pure": 231, "with_defects": 63.1}, "at 400 K": {"pure": 87.3, "with_defects": 39.6}, "at 600 K": {"pure": 52.9, "with_defects": 29.0}, "with boundaries that limit free paths to 20 nm, at 300 K": {"pure": 15.3, "with_defects": 12.1}, "with boundaries that limit free paths to 100 nm, at 300 K": {"pure": 36.2, "with_defects": 22.8}, "with boundaries that limit free paths to 1000 nm, at 300 K": {"pure": 73.1, "with_defects": 32.9}}, "below_which_half_of_the_heat_is_carried_by_relaxation_times_at_300_K": {"frequency_THz": {"pure": 2.6}, "free_path_nm": {"pure": 540}}, "mean_scattering_rates_of_phonons_at_300_K_per_ns": {"1 THz": {"by_the_defects": 2.8, "by_their_mass_alone": 2.0, "by_their_bonds_alone": 0.016, "in_the_pure_crystal": 1.1}, "1.5 THz": {"by_the_defects": 100, "by_their_mass_alone": 24, "by_their_bonds_alone": 0.087, "in_the_pure_crystal": 2.8}, "2 THz": {"by_the_defects": 290, "by_their_mass_alone": 490, "by_their_bonds_alone": 0.36, "in_the_pure_crystal": 6.3}, "3 THz": {"by_the_defects": 39, "by_their_mass_alone": 71, "by_their_bonds_alone": 27, "in_the_pure_crystal": 21}, "4 THz": {"by_the_defects": 60, "by_their_mass_alone": 49, "by_their_bonds_alone": 68, "in_the_pure_crystal": 66}, "6 THz": {"by_the_defects": 76, "by_their_mass_alone": 61, "by_their_bonds_alone": 42, "in_the_pure_crystal": 84}}}, "lowest_resonance": {"frequency_THz": 1.8}, "the_guest's_neighbours": [{"to": "4 Si", "distance_Å": 2.57, "stretching_constant_eV_per_Å2": 7.5}], "Si's_neighbours_in_the_pure_crystal": [{"to": "4 Si", "distance_Å": 2.35, "stretching_constant_eV_per_Å2": 7.7}], "principal_stiffnesses_against_moving_that_atom_alone_eV_per_Å2": {"Pb": [10.9, 10.9, 10.9], "Si in the pure crystal": [13.1, 13.1, 13.1]}}}, "agreement": "At 300 K, 1e20 of these defects per cm³ lower the mean conductivity by 65% in r²SCAN, 65% in HSE06 and 62% in PBEsol. So the methods agree closely on the added resistivity, whose largest value is 1.13 times the smallest. Beside that of the Si that it replaces, the guest's mean stiffness is 16% lower in r²SCAN, 16% lower in HSE06 and 17% lower in PBEsol. In every method the change of mass alone scatters more than that of the bonds. The lowest resonance is at 2.0 THz in r²SCAN, 2.0 THz in HSE06 and 1.8 THz in PBEsol.", "structure": {"host": {"cell_in_Å": {"r²SCAN": {"a": 5.44}, "HSE06": {"a": 5.432}, "PBEsol": {"a": 5.436}}, "sites_in_r²SCAN": [["Si", "8a", 0.125, 0.125, 0.125]], "origin_choice": 2, "starting_structure": "a measured one from the Crystallography Open Database"}, "the_guest's_place_in_r²SCAN_as_fractions_of_the_cell": [0.125, 0.125, 0.125], "nearby_atoms_in_r²SCAN_in_Å_from_the_guest_with_x_along_a_and_y_in_the_plane_of_a_and_b": [["Pb", 0.0, 0.0, 0.0], ["Si", 1.49, -1.49, 1.48], ["Si", 1.49, 1.48, -1.49], ["Si", -1.48, -1.49, -1.49], ["Si", -1.49, 1.49, 1.49], ["Si", 0.0, 2.76, 2.76], ["Si", 0.0, -2.76, -2.76], ["Si", -2.76, -2.76, -0.01], ["Si", -2.76, 0.0, 2.76], ["Si", 2.76, 2.76, -0.01], ["Si", 2.76, 0.0, -2.76], ["Si", 0.01, 2.76, -2.76], ["Si", -2.76, -0.01, -2.76], ["Si", -2.76, 2.76, 0.0], ["Si", 0.01, -2.76, 2.76], ["Si", 2.76, -2.76, 0.0], ["Si", 2.76, -0.01, 2.76]]}, "notes": {"on all the methods": ["These values are for this defect alone, spread at random, with no clusters or precipitates. The higher concentrations may be far more than the crystal can dissolve.", "Spin–orbit coupling is left out.", "In r²SCAN, the added resistivity at 1e20 per cm³ changes by 2.3% without the finest mesh of wavevectors, by relaxation times, and by 0.52% if the second neighbours' own force constants come from the strain alone.", "The pure crystal's own force constants and scattering rates were calculated once beforehand, in 83 core-hours, which the runs below leave out."]}, "run_times": ["r²SCAN relaxation in VASP, 2 runs (64 to 216 atoms): 234 to 518 s each on 32 vCPUs (AMD EPYC, Intel Xeon).", "r²SCAN relaxation in VASP (64 atoms): 45 s on 16 vCPUs (AMD EPYC).", "r²SCAN force constants in VASP (64 atoms): 433 s on 16 vCPUs (AMD EPYC).", "the change in the force constants, and the supercell's stability, 4 runs: 2 s each on 4 vCPUs (AMD EPYC).", "r²SCAN force constants in VASP, 2 runs (216 atoms): 1,117 to 1,128 s each on 32 vCPUs (AMD EPYC).", "the T-matrix, and the Boltzmann equation in phono3py, 3 runs: 382 to 439 s each on 16 vCPUs (AMD EPYC).", "the scattering's phase shifts, for any resonances, 3 runs: 86 to 102 s each on 16 vCPUs (AMD EPYC).", "HSE06 relaxation in VASP (64 atoms): 216 s on 16 vCPUs (Intel Xeon).", "HSE06 force constants in VASP (64 atoms): 1,198 s on 16 vCPUs (AMD EPYC).", "PBEsol relaxation in VASP (64 atoms): 37 s on 16 vCPUs (Intel Xeon).", "PBEsol force constants in VASP (64 atoms): 199 s on 16 vCPUs (AMD EPYC)."]}